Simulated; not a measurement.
{"material": "amorphous Ge₄₇Ag₁₇Te₃₁Se₅", "family": "selector and phase-change alloys", "design": {"base": "Ge", "second": "Se", "second_percent": 5, "third": "Te", "third_percent": 31, "fourth": "Ag", "fourth_percent": 17}, "nominal_atomic_percent": {"Ag": 17.0, "Ge": 47.0, "Se": 5.0, "Te": 31.0}, "method": "One cell of this glass, which learned potentials quenched from the melt and DFT then relaxed. One cell's values scatter about the glass's. The melts were cooled under a load, which was chosen to bring six trial glasses near their measured densities. So fast a quench leaves more disorder than a real glass has, and the composition may really crystallise or unmix. VASP then calculated the cells in r²SCAN+rVV10 at one k-point, without spin. A cell counts as relaxed if no force is over 0.15 eV/Å. A learned potential proposes how the ions follow a strain or a field, and directions in which it slides are pinned. That can leave one cell's modulus a fifth too high. The moduli are Voigt's averages, an upper bound. Neighbours are counted within 0.4 Å of the sum of their covalent radii but not across four-membered rings, and their means are over the atoms. The mean bond length averages each kind of bond's median. The formation energy is from the elements' crystals and molecules, whose runs had their own cutoff and k-meshes, with no correction. The electrons' responses are plain r²SCAN's. The spectrum is of independent electrons on a finer mesh, with the empty bands raised by HSE06's shift. Tauc's line is fitted where α is 100,000 to 400,000 per cm. The index is at 1550 nm, from that spectrum alone. The index leaves out the defects' absorption, below the Tauc gap or under 0.25 eV in r²SCAN. A nearly gapless cell's index can be a fifth from the others'.", "check_against_measurements": {"summary": "Against measurements on chalcogenide films and glasses, this method's mean error, and its root-mean-square error in a change, were: density 3% low and 4% (32 cases, and 1 with no value); Young's modulus 14% low and 20% (32 cases); index 7% high and 11% (18 cases); dielectric constant κ 4% high and 24% (8 cases, and 2 with no value); Tauc gap 22% low and 29% (27 cases). Over amorphous materials of all sorts, they were 1% high and 2% for 50 bond lengths, and 1% high and 13% for 53 coordination numbers. Between like materials the Tauc gap did no better than predicting no change. There were too few cases to judge dielectric constant κ. No formation energy or thermal conductivity was compared.", "properties": {"density": {"bar": "met", "least_change_taken_as_resolved": "10%"}, "Young's modulus": {"bar": "missed, with an error in a change of 20%, against a bar of 13% and 44% for predicting no change", "least_change_taken_as_resolved": "22%"}, "refractive index": {"bar": "missed, with an error in a change of 11%, against a bar of 3.5% and 22% for predicting no change", "least_change_taken_as_resolved": "13%"}, "mean bond length": {"bar": "missed, with an error in a change of 2.7% among films, against a bar of 2% and 22% for predicting no change", "least_change_taken_as_resolved": "4%"}, "mean coordination number": {"bar": "missed, with an error in a change of 13% (15% among films), against a bar of 10% and 69% for predicting no change", "least_change_taken_as_resolved": "17%"}}, "failed": {"Tauc gap, between like materials": "an error in a change of 29%, against a bar of 9% and 24% for predicting no change"}}, "atoms_in_the_cell": {"Ag": 18, "Ge": 49, "Se": 5, "Te": 32}, "density_g_per_cm3": 6.016, "youngs_modulus_gpa": 37.023, "mean_coordination": 4.077, "mean_bond_length_angstrom": 2.688, "formation_energy_ev_per_atom": 0.089, "refractive_index": 4.844, "bulk_modulus_gpa": 35.357, "shear_modulus_gpa": 13.966, "hse06_gap_between_levels_at_gamma_ev": 0.483, "failures": ["It gave no response to a field. Its gap in r²SCAN is under 0.25 eV, which is too narrow for a finite field."], "structure_from_the_learned_potential": {"cubic_cell_side_angstrom": 13.965, "positions_angstrom": {"Ag": [[10.278, 7.032, 7.317], [9.601, 11.91, 5.402], [11.081, 9.252, 5.403], [0.286, 5.19, 12.954], [3.133, 7.046, 1.075], [11.131, 4.648, 8.798], [1.631, 3.5, 0.859], [7.452, 12.698, 0.595], [0.005, 3.103, 3.198], [10.621, 7.462, 10.068], [9.693, 3.001, 10.781], [4.11, 7.84, 12.474], [4.15, 0.183, 13.339], [3.073, 12.66, 11.091], [2.032, 11.913, 1.727], [4.039, 4.521, 1.787], [6.35, 1.006, 5.609], [13.337, 5.636, 10.372]], "Ge": [[13.536, 8.605, 4.237], [12.768, 6.442, 5.663], [12.612, 6.902, 8.206], [1.997, 7.096, 6.848], [4.992, 3.604, 11.201], [1.597, 8.73, 13.737], [0.318, 8.61, 7.8], [7.479, 3.78, 0.392], [10.102, 1.142, 7.269], [1.621, 7.207, 4.414], [8.801, 6.172, 2.583], [6.916, 8.056, 9.831], [4.275, 10.402, 12.225], [8.455, 11.735, 2.914], [0.519, 3.762, 9.06], [11.312, 12.092, 13.657], [13.047, 0.872, 2.104], [10.31, 9.963, 3.031], [7.928, 9.17, 0.342], [7.346, 2.997, 11.995], [6.864, 10.313, 5.897], [4.801, 4.621, 4.316], [13.799, 8.856, 1.653], [12.146, 10.738, 1.579], [1.489, 1.772, 10.173], [6.632, 7.447, 13.025], [6.805, 12.475, 4.703], [5.219, 7.024, 4.864], [4.072, 0.797, 4.37], [0.17, 4.275, 5.456], [4.303, 7.678, 7.107], [11.363, 11.438, 8.843], [7.177, 13.507, 10.623], [1.376, 5.359, 2.705], [2.584, 11.695, 6.091], [3.032, 13.925, 7.178], [7.018, 2.196, 2.234], [0.269, 7.668, 11.858], [8.913, 9.345, 6.917], [3.697, 1.495, 11.227], [11.34, 3.49, 3.232], [12.676, 12.966, 11.741], [5.809, 4.737, 9.035], [8.804, 0.304, 2.309], [6.513, 10.155, 2.212], [0.346, 10.296, 5.957], [13.074, 10.813, 10.543], [13.783, 1.268, 11.921], [1.844, 4.709, 7.214]], "Se": [[6.467, 5.922, 1.071], [5.499, 11.592, 10.515], [6.865, 0.695, 12.837], [9.911, 8.112, 1.303], [4.55, 6.954, 9.46]], "Te": [[3.846, 12.135, 3.815], [1.099, 0.94, 0.214], [1.411, 11.303, 13.088], [13.562, 12.375, 3.066], [1.219, 13.374, 9.045], [9.127, 10.15, 9.379], [7.233, 3.518, 4.519], [10.328, 1.201, 4.355], [8.247, 6.189, 11.324], [10.802, 0.631, 0.48], [8.959, 11.152, 12.801], [10.009, 4.328, 0.9], [4.435, 1.704, 1.837], [10.825, 13.752, 10.01], [4.229, 3.751, 6.856], [1.395, 9.482, 10.013], [12.178, 3.37, 12.065], [5.437, 1.218, 9.269], [10.442, 5.468, 4.85], [4.56, 10.257, 7.382], [12.239, 12.018, 6.416], [7.588, 6.96, 7.472], [11.916, 8.984, 12.075], [8.799, 3.273, 8.188], [13.141, 6.267, 1.395], [1.552, 1.129, 5.105], [12.818, 2.752, 7.262], [4.832, 11.674, 0.494], [3.194, 5.11, 12.898], [7.415, 8.245, 4.164], [3.659, 8.535, 3.351], [7.963, 13.363, 7.229]]}}, "structure_relaxed_by_dft": {"cubic_cell_side_angstrom": 14.018, "positions_angstrom": {"Ag": [[10.332, 7.353, 7.351], [9.521, 12.003, 5.361], [11.072, 9.406, 5.428], [0.113, 5.285, 13.184], [3.182, 6.968, 0.975], [11.184, 4.748, 8.49], [1.482, 3.591, 1.061], [7.342, 12.7, 0.447], [13.958, 2.99, 3.452], [10.433, 7.945, 10.123], [10.005, 3.121, 10.628], [3.996, 7.676, 12.359], [4.96, 0.003, 13.31], [3.19, 12.715, 11.286], [1.726, 12.005, 1.892], [4.069, 4.383, 1.729], [6.265, 1.009, 5.607], [13.368, 5.581, 10.475]], "Ge": [[13.556, 8.672, 4.264], [12.723, 6.549, 5.86], [12.509, 7.08, 8.529], [2.049, 7.116, 6.942], [5.425, 3.366, 10.921], [1.655, 8.805, 13.823], [0.266, 8.581, 7.845], [7.537, 3.74, 0.27], [10.121, 1.2, 7.323], [1.512, 7.232, 4.524], [8.736, 6.169, 2.598], [6.764, 8.085, 9.89], [4.232, 10.298, 12.277], [8.587, 11.857, 2.82], [0.696, 3.847, 9.183], [11.406, 12.247, 13.752], [13.087, 0.935, 2.117], [10.275, 9.91, 3.016], [8.04, 9.125, 0.05], [7.728, 3.072, 11.878], [6.795, 10.502, 5.82], [4.831, 4.464, 4.285], [13.828, 8.941, 1.654], [12.101, 10.787, 1.615], [1.737, 1.854, 10.289], [6.546, 7.386, 12.988], [6.781, 12.637, 4.522], [5.202, 6.891, 4.889], [4.021, 0.624, 4.334], [0.09, 4.408, 5.618], [4.395, 7.672, 7.155], [11.27, 11.539, 8.968], [7.45, 13.416, 10.559], [1.11, 5.268, 2.983], [2.515, 11.682, 6.197], [3.095, 13.961, 7.138], [7.069, 2.14, 2.111], [0.307, 7.68, 11.896], [8.838, 9.523, 6.858], [3.893, 1.481, 11.491], [11.391, 3.609, 3.339], [12.867, 13.043, 11.847], [5.925, 4.81, 8.849], [8.915, 0.355, 2.317], [6.863, 10.285, 1.877], [0.272, 10.339, 6.035], [12.985, 10.845, 10.634], [13.997, 1.324, 11.968], [1.925, 4.692, 7.233]], "Se": [[6.443, 5.798, 1.002], [5.566, 11.607, 10.733], [7.553, 0.689, 12.751], [9.875, 8.093, 1.26], [4.489, 6.882, 9.586]], "Te": [[3.708, 11.982, 3.831], [1.108, 1.02, 0.313], [1.46, 11.465, 13.23], [13.351, 12.486, 3.171], [1.407, 13.495, 9.168], [8.968, 10.345, 9.356], [7.284, 3.393, 4.453], [10.38, 1.269, 4.414], [8.276, 6.265, 11.282], [10.856, 0.795, 0.466], [9.122, 11.287, 12.768], [10.052, 4.322, 0.991], [4.512, 1.506, 1.748], [10.895, 13.891, 10.128], [4.25, 3.554, 6.815], [1.288, 9.609, 10.055], [12.286, 3.388, 12.156], [5.58, 1.127, 9.381], [10.421, 5.607, 4.901], [4.584, 10.282, 7.343], [12.127, 12.013, 6.496], [7.587, 7.112, 7.447], [11.986, 8.998, 12.223], [8.794, 3.343, 8.136], [13.079, 6.323, 1.559], [1.486, 0.996, 5.116], [12.965, 2.773, 7.43], [4.794, 11.447, 0.623], [2.914, 5.013, 13.04], [7.163, 8.419, 4.038], [3.577, 8.295, 3.321], [7.993, 13.455, 7.185]]}}, "run_times": ["melt and quench on the learned potential PET-MAD-S 1.6 (with VASP's single points, to correct its pressure), 6 runs (96 to 104 atoms): 4,524 to 7,435 s each on 4 vCPUs (AMD EPYC).", "r²SCAN+rVV10 relaxation in VASP, 6 runs (96 to 104 atoms): 694 to 2,721 s each on 16 vCPUs (AMD EPYC, Intel Xeon).", "a step, with no result, 4 runs: 97 to 210 s each on 16 vCPUs (AMD EPYC).", "r²SCAN+rVV10 elastic constants in VASP, 6 runs (96 to 104 atoms): 829 to 1,594 s each on 16 vCPUs (AMD EPYC, Intel Xeon).", "HSE06 levels in VASP, 4 runs (96 to 104 atoms): 153 to 287 s each on 16 vCPUs (AMD EPYC, Intel Xeon).", "r²SCAN optical spectrum in VASP, 4 runs (96 to 104 atoms): 574 to 862 s each on 16 vCPUs (AMD EPYC, Intel Xeon)."]}